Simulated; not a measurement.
{"material": "amorphous SiO₂/largely crystalline HfO₂ with an oxide layer of 75% Sr and 25% Ho", "family": "dipole layers between amorphous silica and largely crystalline hafnia", "design": {"dopant": "Sr", "codopant": "Ho", "share": 25}, "added_cations_1e14_per_cm2": {"Ho": 1.81, "Sr": 5.44}, "method": "Learned potentials made this structure. NEP89 quenched the two films, and PET-MAD relaxed them, and then, with every mass set to 25 u, melted the middle of the stack at 5000 K, held it at 3200 K for 4.5 ps, cooled it to 1400 K in 9 ps and then to 100 K, and relaxed it. r²SCAN in our DFT code at 500 eV (PAW, Γ point, dipole correction) then relaxed it for up to 12 steps, towards 0.12 eV/Å. Atoms tagged 0 stayed where the potentials put them, and those tagged 2 moved as one body. The undoped stacks' and crystalline oxides' values were calculated beforehand in our DFT code, with the same PAW files. A threshold shift is the vacuum step of a blank, which is the same stack with a layer of HfO₂, less this stack's. The learned potential is poor for open 4f shells, so it melted Y in place of Ho, and only the DFT relaxation tells the two apart. There Ho is trivalent, with its 4f electrons held in the core, so their levels are left out of the gap.", "check_against_measurements": "This method missed its check: for six elements, differences between mean shifts were 0.32 V off, where 0.25 was allowed and predicting no change gives 0.44. That supports a large change's direction, and not its size. The other quantities are unchecked. No measured shift was compared for Ho. Measured with Sr alone, in other stacks: the most negative of five caps of unknown dose (Kirsch et al., Applied Physics Letters, 2008), whose shifts were 0.25 to 0.6 V in size (Sivasubramani et al., VLSI Symposium 2007).", "limits": "There is no silicon channel, gate metal or fixed charge, and the layer was put at the interface by hand. The potentials have no explicit long-range electrostatics. PET-MAD's energies favour large dipoles more than r²SCAN's do, so it probably exaggerates differences between layers. The slab's free faces can set its gap. The melt's height is fixed by an assumed volume for each oxide, which the added thickness mostly repeats.", "note": "This is one small glass. Its step scatters from glass to glass by 0.6 to 1.2 V, depending on the layer, so only the mean of many is a prediction. A state's shares are as our DFT code divides it among the atoms, and another division would give other shares.", "caution": "Some of these results are doubtful; see the notes after them.", "zero_of_the_shifts": "The blank only adds HfO₂ to HfO₂, which should shift nothing, yet its vacuum step lies 0.26 ± 0.05 V from that of the stack with no layer, for an unknown cause. So the zero of these shifts is unsure by about that much, and those from the blank were mostly more negative than the measured ones.", "threshold_shift_of_all_cells_V": {"mean": -0.954, "standard_error": 0.081, "cells": 128, "mean_from_the_stack_with_no_layer": -0.689}, "r2SCAN": {"vacuum_step_hafnia_less_silica_eV": -1.109, "slab_gap_eV": 3.89, "highest_filled_state_shares": {"Si": 0.02, "O": 0.95, "Hf": 0.01, "Sr": 0.02, "Ho": 0.0}, "lowest_empty_state_shares": {"Si": 0.0, "O": 0.39, "Hf": 0.61, "Sr": 0.0, "Ho": 0.0}, "threshold_shift_V": 0.147, "largest_force_left_eV_per_angstrom": 0.809, "dopants": {"Ho": {"effective_coordination_number": 5.71, "oxygen_bond_angstrom": 2.246, "share_of_its_oxygens_on_Si": 0.18, "share_of_its_oxygens_on_Hf": 0.82}, "Sr": {"effective_coordination_number": 4.86, "oxygen_bond_angstrom": 2.464, "share_of_its_oxygens_on_Si": 0.76, "share_of_its_oxygens_on_Hf": 0.38}}, "Si_O_Si_bridges": 40, "oxygens_on_one_Si": 15, "O_O_bonds": 0}, "structure_from_the_learned_potentials": {"cell_angstrom": [10.5, 10.5, 29.0], "elements": "Si O Si O O Si Si O Si O O O O Si O Si O O O O Si O Si O O Si Si Si O O O O Si O O Si O O O Si O O O Si O Si O O O O O O O Si Si O O O O O O O Si Si Si O Si O O Si O O Hf Hf Hf Hf Hf O O O Hf Hf O Hf Hf O O O O O O Hf O O O O O O Hf Hf O Hf O O O O O O Hf O O O Hf O Hf O Hf Hf O O O O O Hf O Hf O O O O O Hf Hf O Hf Hf O O O O O O O O Sr O Ho O O Sr O O Sr Sr O Sr O Ho O Sr O", "tags": "11110010100100000000010111100001010100101010001010110011000111111111001122212222211122112112121211111212111212122212112122121212122112212111212211111111111111111", "positions_angstrom": [[7.21, 4.805, 9.056], [7.271, 3.822, 12.228], [2.056, 9.699, 15.269], [9.652, 0.185, 12.758], [0.617, 8.298, 5.742], [5.634, 7.336, 8.422], [5.13, 6.836, 13.193], [6.863, 6.361, 8.872], [8.781, 4.006, 11.531], [8.092, 10.269, 7.818], [0.619, 5.64, 5.877], [5.125, 7.986, 9.796], [3.835, 1.949, 5.251], [0.667, 4.243, 6.707], [4.625, 6.351, 7.596], [8.202, 0.136, 6.223], [4.425, 3.103, 7.493], [7.179, 9.641, 5.411], [0.771, 4.534, 8.306], [8.822, 2.155, 8.452], [4.677, 1.736, 8.331], [5.982, 4.209, 9.961], [8.435, 2.931, 7.085], [0.804, 1.192, 9.754], [5.904, 5.975, 12.041], [3.334, 4.39, 13.147], [7.0, 0.02, 11.662], [1.352, 7.004, 6.337], [7.817, 1.752, 6.1], [5.42, 7.312, 5.25], [9.778, 3.491, 6.385], [0.767, 6.938, 13.147], [3.579, 0.453, 5.894], [9.571, 2.615, 11.675], [2.006, 3.444, 6.275], [5.498, 8.69, 11.175], [9.753, 10.49, 5.743], [1.272, 7.04, 7.971], [4.536, 8.079, 12.342], [5.799, 8.831, 5.816], [5.391, 10.321, 11.081], [2.869, 7.014, 5.789], [4.49, 3.786, 12.1], [7.788, 0.97, 8.866], [6.238, 1.427, 8.655], [0.658, 9.84, 6.239], [8.513, 4.564, 10.028], [2.009, 0.063, 5.685], [0.603, 6.166, 10.495], [0.725, 9.852, 7.848], [7.912, 0.554, 10.426], [0.498, 9.335, 14.963], [3.978, 0.544, 7.472], [3.627, 3.347, 6.097], [0.651, 5.782, 12.084], [1.979, 9.279, 10.205], [5.976, 8.555, 7.409], [4.214, 4.76, 5.498], [7.401, 4.099, 7.608], [9.703, 5.044, 12.366], [2.152, 0.741, 16.046], [3.906, 1.825, 9.739], [5.886, 4.44, 11.544], [1.493, 5.881, 9.108], [10.267, 1.649, 12.825], [5.96, 7.24, 14.48], [1.281, 10.306, 9.278], [3.997, 5.745, 13.829], [4.566, 9.791, 5.333], [4.319, 6.324, 5.993], [10.043, 2.352, 14.34], [2.881, 5.36, 9.587], [6.81, 4.394, 22.218], [9.397, 2.641, 23.317], [4.147, 9.644, 23.31], [2.65, 0.858, 18.266], [9.399, 9.641, 23.314], [8.25, 0.895, 23.742], [5.401, 6.142, 21.734], [2.679, 6.143, 21.929], [1.563, 4.394, 22.221], [5.062, 6.159, 19.626], [1.344, 0.892, 20.095], [10.474, 2.459, 19.557], [9.396, 6.14, 23.316], [5.441, 4.397, 23.693], [9.366, 8.104, 19.5], [0.871, 4.386, 19.888], [0.19, 7.896, 23.683], [6.37, 6.302, 17.988], [6.332, 2.587, 18.097], [1.563, 7.895, 22.213], [1.343, 9.625, 18.125], [8.249, 4.394, 23.745], [4.031, 7.888, 19.717], [0.19, 4.39, 23.691], [1.187, 6.452, 17.972], [9.36, 0.623, 19.31], [2.701, 8.003, 18.129], [1.488, 2.464, 15.036], [2.861, 9.945, 13.897], [6.812, 7.889, 22.215], [3.814, 6.193, 17.671], [2.676, 2.646, 21.933], [6.533, 0.897, 20.077], [4.005, 0.882, 19.852], [3.934, 4.459, 19.747], [0.152, 2.636, 21.735], [4.985, 2.66, 19.6], [7.931, 6.14, 21.923], [6.542, 7.84, 20.1], [5.397, 2.652, 21.734], [6.813, 0.894, 22.215], [2.676, 9.645, 21.922], [0.151, 9.633, 19.676], [5.439, 0.896, 23.682], [7.68, 1.051, 18.207], [5.286, 9.654, 19.588], [8.25, 7.887, 23.742], [1.118, 2.354, 18.0], [7.926, 2.646, 21.928], [3.0, 7.898, 23.74], [6.861, 9.602, 18.196], [4.147, 2.646, 23.319], [1.37, 7.888, 20.102], [1.561, 0.894, 22.215], [2.575, 8.354, 16.101], [3.0, 0.892, 23.741], [1.475, 4.179, 15.927], [0.149, 9.645, 21.729], [5.441, 7.894, 23.686], [7.838, 7.764, 18.237], [7.462, 4.367, 18.131], [2.999, 4.397, 23.75], [4.148, 6.145, 23.319], [0.036, 6.305, 19.591], [5.399, 9.64, 21.726], [3.95, 9.718, 17.99], [8.661, 7.854, 16.499], [6.525, 4.452, 19.982], [0.156, 6.139, 21.736], [6.864, 4.441, 16.185], [0.19, 0.889, 23.689], [7.923, 9.641, 21.933], [1.049, 9.19, 12.417], [7.984, 0.921, 16.302], [2.334, 4.357, 18.002], [3.688, 2.573, 17.942], [7.076, 8.829, 11.726], [0.393, 6.907, 15.625], [6.864, 0.812, 13.032], [8.883, 5.772, 18.59], [2.052, 3.142, 10.112], [3.845, 1.089, 12.431], [1.932, 4.699, 12.365], [7.567, 2.588, 14.671], [1.404, 1.755, 12.837], [5.334, 5.944, 16.066], [8.847, 2.963, 18.507], [8.535, 9.638, 14.805], [3.233, 3.151, 14.16]]}, "structure_after_r2SCAN": {"cell_angstrom": [10.5, 10.5, 29.0], "elements": "Si O Si O O Si Si O Si O O O O Si O Si O O O O Si O Si O O Si Si Si O O O O Si O O Si O O O Si O O O Si O Si O O O O O O O Si Si O O O O O O O Si Si Si O Si O O Si O O Hf Hf Hf Hf Hf O O O Hf Hf O Hf Hf O O O O O O Hf O O O O O O Hf Hf O Hf O O O O O O Hf O O O Hf O Hf O Hf Hf O O O O O Hf O Hf O O O O O Hf Hf O Hf Hf O O O O O O O O Sr O Ho O O Sr O O Sr Sr O Sr O Ho O Sr O", "tags": "11110010100100000000010111100001010100101010001010110011000111111111001122212222211122112112121211111212111212122212112122121212122112212111212211111111111111111", "positions_angstrom": [[7.136, 4.793, 9.04], [7.111, 3.743, 12.154], [1.632, 9.494, 15.0], [9.463, 0.046, 12.498], [0.617, 8.298, 5.742], [5.634, 7.336, 8.422], [4.918, 6.79, 13.119], [6.863, 6.361, 8.872], [8.633, 3.9, 11.481], [8.092, 10.269, 7.818], [0.619, 5.64, 5.877], [5.114, 7.978, 9.786], [3.835, 1.949, 5.251], [0.667, 4.243, 6.707], [4.625, 6.351, 7.596], [8.202, 0.136, 6.223], [4.425, 3.103, 7.493], [7.179, 9.641, 5.411], [0.771, 4.534, 8.306], [8.822, 2.155, 8.452], [4.677, 1.736, 8.331], [5.86, 4.219, 9.897], [8.435, 2.931, 7.085], [0.908, 1.65, 9.169], [5.755, 5.92, 12.017], [3.149, 4.274, 13.054], [7.059, -0.037, 11.654], [1.352, 7.004, 6.337], [7.817, 1.752, 6.1], [5.42, 7.312, 5.25], [9.778, 3.491, 6.385], [0.666, 6.742, 13.112], [3.579, 0.453, 5.894], [9.372, 2.492, 11.561], [2.006, 3.444, 6.275], [5.536, 8.661, 11.162], [9.753, 10.49, 5.743], [1.272, 7.04, 7.971], [4.487, 8.098, 12.273], [5.799, 8.831, 5.816], [5.446, 10.286, 11.067], [2.869, 7.014, 5.789], [4.333, 3.729, 12.012], [7.788, 0.97, 8.866], [6.238, 1.427, 8.655], [0.658, 9.84, 6.239], [8.412, 4.519, 10.007], [2.009, 0.063, 5.685], [0.473, 6.149, 10.467], [0.725, 9.852, 7.848], [7.918, 0.485, 10.382], [0.072, 9.146, 14.717], [3.978, 0.544, 7.472], [3.627, 3.347, 6.097], [0.517, 5.626, 12.028], [1.88, 9.833, 10.315], [5.976, 8.555, 7.409], [4.214, 4.76, 5.498], [7.401, 4.099, 7.608], [9.569, 4.912, 12.323], [1.782, 0.531, 15.774], [3.936, 1.752, 9.741], [5.737, 4.392, 11.492], [1.417, 5.904, 9.11], [10.039, 1.514, 12.71], [5.645, 7.137, 14.476], [1.275, 10.647, 9.127], [3.733, 5.702, 13.647], [4.566, 9.791, 5.333], [4.319, 6.324, 5.993], [9.74, 2.152, 14.225], [2.848, 5.553, 9.616], [6.26, 4.28, 21.941], [8.847, 2.527, 23.04], [3.596, 9.53, 23.033], [2.153, 0.721, 17.986], [8.849, 9.527, 23.037], [7.7, 0.781, 23.465], [4.85, 6.028, 21.457], [2.129, 6.029, 21.652], [1.013, 4.28, 21.944], [4.537, 6.04, 19.362], [0.834, 0.779, 19.803], [9.989, 2.34, 19.243], [8.846, 6.026, 23.039], [4.891, 4.283, 23.416], [8.852, 7.994, 19.228], [0.362, 4.26, 19.602], [-0.36, 7.782, 23.406], [5.854, 6.184, 17.73], [5.822, 2.475, 17.832], [1.013, 7.781, 21.936], [0.829, 9.499, 17.844], [7.699, 4.28, 23.468], [3.507, 7.771, 19.48], [-0.36, 4.276, 23.414], [0.684, 6.319, 17.733], [8.855, 0.524, 19.064], [2.19, 7.876, 17.892], [1.196, 2.359, 14.899], [2.418, 9.652, 13.61], [6.262, 7.775, 21.938], [3.305, 6.053, 17.468], [2.126, 2.532, 21.656], [6.0, 0.787, 19.817], [3.487, 0.762, 19.574], [3.414, 4.33, 19.495], [-0.398, 2.522, 21.458], [4.463, 2.537, 19.324], [7.381, 6.026, 21.646], [6.016, 7.72, 19.83], [4.847, 2.538, 21.456], [6.263, 0.78, 21.938], [2.126, 9.531, 21.644], [-0.366, 9.52, 19.396], [4.889, 0.782, 23.405], [7.178, 0.944, 17.983], [4.776, 9.527, 19.317], [7.7, 7.773, 23.465], [0.608, 2.22, 17.655], [7.375, 2.532, 21.651], [2.45, 7.784, 23.463], [6.352, 9.491, 17.943], [3.597, 2.532, 23.042], [0.845, 7.782, 19.832], [1.01, 0.78, 21.938], [2.138, 8.176, 15.874], [2.45, 0.778, 23.464], [1.073, 4.123, 15.697], [-0.402, 9.531, 21.452], [4.89, 7.78, 23.409], [7.33, 7.65, 17.966], [6.955, 4.259, 17.896], [2.449, 4.283, 23.473], [3.598, 6.031, 23.042], [-0.488, 6.195, 19.325], [4.849, 9.526, 21.449], [3.45, 9.584, 17.74], [8.215, 7.743, 16.279], [5.998, 4.342, 19.723], [-0.395, 6.025, 21.459], [6.389, 4.346, 15.954], [-0.36, 0.775, 23.412], [7.372, 9.527, 21.656], [0.627, 8.883, 12.16], [7.59, 0.805, 16.122], [1.837, 4.258, 17.788], [3.166, 2.461, 17.663], [7.107, 8.753, 11.716], [-0.086, 6.727, 15.426], [6.893, 0.711, 13.033], [8.366, 5.661, 18.342], [2.308, 3.306, 9.982], [3.388, 0.659, 12.028], [1.772, 4.531, 12.213], [7.273, 2.527, 14.574], [1.166, 1.705, 12.775], [4.805, 5.759, 15.863], [8.348, 2.862, 18.237], [8.184, 9.557, 14.632], [3.016, 3.114, 14.132]]}, "notes_on_the_results": {"known_limit": "Where our DFT code holds a lanthanide's 4f shell in the core, it uses pslibrary's PAW files with an added f projector. That projector was set by agreement with VASP, so a repeat in VASP isn't wholly independent. "}, "run_times": ["melt and quench of 2 cells with the learned potential PET-MAD, 64 runs (161 atoms): 2,515 to 6,656 s each on 4 vCPUs (AMD EPYC, Intel Xeon).", "r²SCAN relaxation in our DFT code, 128 runs (161 atoms): 128 to 1,848 s each on 16 vCPUs (AMD EPYC, Intel Xeon).", "HSE06 single point in our DFT code, 4 runs (161 atoms): 502 to 836 s each on 16 vCPUs (AMD EPYC, Intel Xeon)."]}